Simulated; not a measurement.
{"formula": "PdS2", "space_group": "P-3m1", "property": "relaxed structure and formation energy", "method": {"name": "r²SCAN+rVV10", "program": "dft", "known_error": "On layered crystals in our tests, it missed measured formation enthalpies by 0.08 eV per atom and volumes by 1.9% on average. Its competing phases and elements may have used any of our builds. Put on one zero, their energies agreed within 0.13 meV per atom in nine of ten, but about one magnetic run in fifty ended in another state."}, "notes": ["A learned potential took the relaxation's first steps, and DFT finished it. No distortion of lower symmetry was looked for, except any that an order of spins or orbitals brings, so the crystal may be unstable against one.", "The hull is built from a list of measured and predicted phases of these elements, in the same method. Most of those were relaxed by a learned potential and then loosely by DFT, which in a few left the potential's cell as it was.", "In our tests the cohesive energies of 22 transition metals missed by 0.4 eV per atom on average, and a compound carries its elements' errors in proportion.", "The states at the Fermi level are averaged over about 0.1 eV."], "structure": {"cell": {"a": 3.557, "c": 4.804}, "sites": [["Pd", "1a", 0, 0, 0], ["S", "2d", "1/3", "2/3", 0.2564]], "relaxed_in": "r²SCAN+rVV10", "before_relaxation": {"source": "a calculated one from the Open Quantum Materials Database", "space_group": "P-3m1", "cell": {"a": 3.567, "c": 5.345}, "sites": [["Pd", "1a", 0, 0, 0], ["S", "2d", "1/3", "2/3", 0.2322]]}}, "values": {"formation_energy_eV_per_atom": -0.25, "energy_above_hull_meV_per_atom": 93, "cohesive_energy_eV_per_atom": 3.78, "band_gap_eV": 0.0, "states_at_fermi_level_per_eV_per_atom": 0.27, "unenhanced_sommerfeld_coefficient_mJ_per_K2_per_mol_of_atoms": 0.63, "density_g_per_cm3": 5.38, "volume_Å3_per_atom": 17.55, "magnetic_order": "none", "dimensions_of_bonding": 2, "is_polar": false, "nearest_neighbours_Å": {"Pd–S": 2.39}, "neighbours": {"Pd": "6 S at 2.39 Å [PdS₆ octahedron, angles 84 to 96°]", "S": "3 Pd at 2.39 Å"}, "shortest_distances_of_other_pairs_Å": {"Pd–Pd": 3.56}, "lowest_mixture_of_other_formulas": [{"formula": "PdS", "space_group": "P4_2/m", "share_of_atoms": 0.667, "formation_energy_eV_per_atom": -0.469, "structure_is_from": "the Materials Project"}, {"formula": "S", "share_of_atoms": 0.333}], "energy_above_that_mixture_meV_per_atom": 63}, "measured": ["Measured on PdS2 (Pbca): band gap 0.7 eV.", "Measured on PdS2 (Pbca): density 4.75 g/cm³.", "Measured on PdS2 (orthorhombic, Pbca): density 4.71 g/cm³.", "Measured on PdS2 (Pbca): formation enthalpy -81.2 kJ/mol, or -0.281 eV/atom (298 K).", "Measured on PdS2 (Pbca): formation enthalpy -81 kJ/mol, or -0.28 eV/atom (298 K, thermochemical tables).", "Measured on PdS2 (Pbca): formation enthalpy -19 kcal/mol, or -0.275 eV/atom.", "Measured on PdS2 (Pbca): volume 18.99 Å³/atom (diffraction)."], "notes_on_the_results": {"notes": ["Through its 6 S, Pd shares edges with 6 Pd.", "The strongest bonds, judged by their lengths, form layers, and the shortest contact between those is S–S at 3.11 Å.", "The formation energy is relative to fcc Pd (ferromagnetic in r²SCAN+rVV10, unlike the real metal; the moments lower that metal by about 10 meV per Pd atom) and orthorhombic S₈.", "The crystal lies 93 meV per atom above another structure of this formula, a measured one (COD 2310589) in space group Pbca. That structure has a formation energy of −0.343 eV per atom and 19.1 Å³ per atom, and is listed with 12 atoms in its primitive cell. On its own mesh of k-points, that structure's gap is 0.1 eV in r²SCAN+rVV10 (a full calculation, which looks between those k-points, may find it up to 1 eV narrower, or closed).", "No lower state came from starting with parallel spins.", "It has no gap, as the valence and conduction bands overlap, by at least 0.63 eV."]}, "run_times": {"relaxation_and_ground_state": ["The learned potential PET-MAD, first guess at the structure, which DFT may not use (3 atoms): 15 s on 4 vCPUs (Intel Xeon).", "r²SCAN+rVV10 single point, 4 runs (3 atoms): from 7 s (800 k-points, light settings) to 13 s (800 k-points, spin-polarised, light settings) on 4 vCPUs (Intel Xeon), summing to 42 s.", "r²SCAN+rVV10 relaxation (3 atoms, 864 k-points, 8 steps): 25 s on 4 vCPUs (Intel Xeon).", "r²SCAN+rVV10 relaxation (3 atoms, 4,500 k-points, 6 steps): 9 s on 16 vCPUs (Intel Xeon).", "r²SCAN+rVV10 single point with band energies, 2 runs (3 atoms, 972 k-points): 9 s (bands at 19 k-points) and 14 s (bands at 394 k-points) on 4 vCPUs (Intel Xeon).", "r²SCAN+rVV10 single point with band energies (3 atoms, 972 k-points, bands at 1,667 k-points): 8 s on 16 vCPUs (Intel Xeon).", "Together these used 12 vCPU-minutes."]}}